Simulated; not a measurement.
{"formula": "Ba3Ga2Al3", "space_group": "P6_3/mmc", "property": "surface energy and work function", "of": {"face": "(0 0 0 1)", "termination": "half a plane of Ba, with Ga at 1.68 Å beneath it as cut"}, "method": {"name": "r²SCAN on a slab", "program": "dft", "known_error": "In our r²SCAN tests, work functions were 0.2 eV too low on average and up to 0.7 (37 faces of 16 crystals), and five elements' mean surface energies within 21% of measurement; compounds' are untested."}, "notes": ["The surface stress is rough: in our test on one face of a metal, it went from 0.8 to 1.9 N/m with the mesh and the thickness.", "The cut leaves half of one plane on each side, and a face that ends in a whole plane can have very different values.", "The cut breaks 16.5 Ba–Ga (3.51 to 3.81 Å), 9.9 Ba–Al (4.06 Å) and 9.9 Ba–Ba (3.87 Å) bonds per nm², for the two new faces together.", "The slab is bare and stoichiometric. A learned potential (PET-OMat) chose its cut and starting positions, from which r²SCAN relaxed it. A reconstruction may have been missed, and no other thickness was tried."], "structure": {"cell": {"a": 5.917, "c": 14.858}, "sites": [["Ba", "2a", 0, 0, 0], ["Ba", "4f", "1/3", "2/3", 0.1228], ["Ga", "4f", "1/3", "2/3", 0.6133], ["Al", "6h", 0.839, 0.678, 0.25]], "relaxed_in": "r²SCAN", "starting_structure": "a calculated one from the Materials Project", "slab": {"atoms": 32, "thickness_A": 14.9, "surface_cell": {"a": 5.92, "b": 10.25, "gamma": 90.0}}}, "values": {"surface_energy_J_per_m2": 0.43, "work_function_eV": 2.33, "tensile_surface_stress_averaged_over_directions_N_per_m": 0.6, "outer_atoms_move_out_from_slab_middle_A": {"Ba": -0.7}}, "ground_state": {"method": "r²SCAN", "program": "dft", "energy_above_hull_meV_per_atom": 0, "magnetic_order": "none"}, "run_times": {"this_property": ["The learned potential PET-OMat, first guess at the structure, which DFT may not use (16 atoms): 10 s on 4 vCPUs (AMD EPYC).", "The learned potential PET-OMat, screening and relaxations of candidate slabs, 3 runs (at most 112 atoms): from 55 s to 4.4 min (both of those: 1 face) on 16 vCPUs, summing to 8.7 min.", "r²SCAN relaxation in a fixed cell, 6 runs (cell with vacuum): from 45 s (32 atoms, 21 k-points, 5 steps) to 7.1 min (96 atoms, 12 k-points, 6 steps) on 16 vCPUs (AMD EPYC), summing to 16 min.", "r²SCAN single point, 10 runs: from 35 s (32 atoms, 60 k-points, cell with vacuum) to 5.5 min (96 atoms, 20 k-points, cell with vacuum) on 16 vCPUs (AMD EPYC), summing to 17 min.", "Together these used 11 vCPU-hours.", "These runs were for 6 cuts of its faces together."]}}